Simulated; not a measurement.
{"formula": "TiV6Cr2", "space_group": "C2/m", "property": "orbital make-up of the electronic states", "method": {"name": "r²SCAN, with Löwdin's projections of the states", "program": "our DFT code", "known_error": "In our tests on 61 crystals, our DFT code and VASP agreed within 0.05 eV on a centre and 1 point on a share nine times in ten, but another choice of orbitals often changes a share by 10 to 60% of itself, and typically moves a centre by 0.1 eV, or by 0.3 for an early metal's d and 0.7 for a metal's p."}, "notes": ["Our DFT code projects the states on free atoms' orbitals, made orthogonal by Löwdin's method, and our own script averages over energy, so counts and shares are approximate.", "A shell's centre is the mean energy of the middle 80% of its filled states, over all its element's atoms, and its marks are the means around their 10% and 90% points. Its count includes its share of the bonds, so a formally empty shell has one too.", "Energies are from the Fermi level, and states are counted down to −17 eV. A shell may have gaps between its marks, so its centre is a mean and needn't be a level. Weight in a distant band can pull a mark far out, and the centre too.", "Densities of states are of both spins, and are converged to about 5%, except beside narrow peaks and in dips. Those at the Fermi level are averaged over about 0.1 eV, so beside a steep edge they take in its tail.", "The rest of the states lies in shells that aren't named, such as most elements' outer s, or in no orbital, as between the atoms. Most metals' empty p shells aren't projected on, so their neighbours' counts and shares take in part of that weight.", "The remaining notes are on the crystal's structure and ground state.", "r²SCAN puts the magnetic metals Cr, Fe and Co too low in energy beside many of their compounds, so one that has been made can seem unstable, most of all where that element is among its competing phases."], "caution": "The crystal's structure or ground state is in some doubt; see the notes after the results.", "structure": {"cell": {"a": 9.454, "b": 2.958, "c": 9.019, "beta": 108.12}, "sites": [["Ti", "2a", 0, 0, 0], ["V", "4i", 0.0078, 0, 0.3331], ["V", "4i", 0.3226, 0, 0.1205], ["V", "4i", 0.3324, 0, 0.4397], ["Cr", "4i", 0.3276, 0, 0.7691]], "relaxed_in": "r²SCAN", "starting_structure": "a calculated one from the Alexandria database"}, "values": {"filled_shells": {"Ti 3d": {"electrons_per_atom": 2.9, "centre_eV": -1.48, "lower_mark_eV": -3.1, "upper_mark_eV": -0.3}, "V 3d": {"electrons_per_atom": 4.0, "centre_eV": -1.5, "lower_mark_eV": -3.0, "upper_mark_eV": -0.3}, "Cr 3d": {"electrons_per_atom": 5.3, "centre_eV": -1.58, "lower_mark_eV": -3.0, "upper_mark_eV": -0.5}}, "states_at_the_fermi_level_per_eV_per_atom": 1.23, "mean_states_per_eV_per_atom_in_ranges_from_the_fermi_level": {"−1.5 to 0 eV": 1.67, "−0.3 to 0 eV": 1.34, "0 to 0.3 eV": 1.05, "0 to 1.5 eV": 0.78}, "shares_at_the_fermi_level_percent": {"V 3d": 61, "Cr 3d": 16, "Ti 3d": 10, "the rest": 13}, "states_at_the_fermi_level_per_eV_per_atom_of_its_element": {"Ti 3d": 1.07, "V 3d": 1.13, "Cr 3d": 0.88}}, "ground_state": {"method": "r²SCAN", "program": "our DFT code", "energy_above_hull_meV_per_atom": 45, "magnetic_order": "ferrimagnetic", "kind_of_order_is_decided_in_this_method": false}, "notes_on_the_results": {"notes": ["Within 1.5 eV of the Fermi level the density of states, per eV and atom and averaged over about 0.1 eV, is highest (2.02) at −1.30 eV. It stays above half of that from −1.73 to +0.18 eV, which reaches beyond those 1.5 eV. Within 1.5 eV of the Fermi level it is lowest (0.53) at +0.90 eV.", "The remaining notes are on the crystal's structure and ground state.", "The magnetic order is undecided, since the lowest states are too close to rank with confidence. DFT often gives a metal weak moments that the real one lacks, so this one's may not be real."]}, "run_times": {"this_property": ["Our DFT code, r²SCAN single point with density of states (9 atoms, 13×13×13 k-mesh, 24×24×24 k-mesh for the density of states, spin-polarised): 6.2 min on 16 vCPUs (AMD EPYC)."]}}